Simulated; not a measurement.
{"formula": "FeNi3", "space_group": "Pm-3m", "property": "relaxed structure and ground state", "method": {"name": "RPBE", "program": "dft", "in_general": "The crystal is relaxed with density functional theory in a plane-wave PAW code, using RPBE, a GGA functional, with spin. DFT starts from a learned potential's guess (PET-MAD or PET-OMat) where that lies near the starting structure, and from the starting structure too where the guess goes far. A few collinear magnetic orders are tried wherever a moment survives, and the relaxation keeps the starting symmetry unless such an order lowers it. All this is at 0 K, for perfectly ordered crystals, without zero-point energy, spin–orbit coupling, a Hubbard U or long-range dispersion forces."}, "values": {"volume_Å3_per_atom": 11.46, "density_g_per_cm3": 8.4, "formation_energy_eV_per_atom": -0.098, "band_gap_eV": 0.0, "magnetic_order": "ferromagnetic", "net_spin_moment_μB_per_formula_unit": 4.89, "largest_atomic_spin_moment_μB": 2.98}, "structure": {"cell": {"a": 3.579}, "sites": [["Fe", "1a", 0, 0, 0], ["Ni", "3c", 0, 0.5, 0.5]], "relaxed_in": "RPBE", "starting_structure": "a measured one from the Crystallography Open Database", "before_relaxation": {"space_group": "Pm-3m", "cell": {"a": 3.545}, "sites": [["Fe", "1a", 0, 0, 0], ["Ni", "3c", 0, 0.5, 0.5]]}}, "measured": ["Measured at an unlisted temperature: a = 3.545 Å (Ahmed and Bevan, Mineralogical Magazine, 1981; COD 9013941). The relaxed volume is 2.9% larger."], "notes_on_the_results": {"notes": ["Relaxed FeNi₃: space group Pm-3m, 4 atoms in the primitive cell, 11.46 Å³ per atom, 8.40 g/cm³", "Neighbours: Fe has 12 Ni at 2.53 Å [cuboctahedron]. Ni has 4 Fe at 2.53 Å and 8 Ni at 2.53 Å [cuboctahedron]. The shortest Fe–Fe distance is 3.58 Å.", "Formation energy: −0.098 eV per atom, from ferromagnetic bcc Fe (space group Im-3m) and ferromagnetic fcc Ni (space group Fm-3m).", "Magnetism: ferromagnetic, with a net moment of 4.89 μB per formula unit (μ₀M = 1.244 T). The moments within atomic spheres, whose radii are about 0.4 of each atom's shortest bond and so grow with it, are Fe 2.98, Ni 0.70 μB.", "This is the lowest state found from seven collinear starts. On the structure relaxed from parallel spins, rougher runs with fewer k-points give the states these energies in meV per Fe or Ni atom, by the share of Fe–Fe pairs that are opposed: parallel, 0; 1/6 at 3.58 Å, +38; 1/3 at 3.58 Å, +65; 2/3 at 3.58 Å, +72; all at 3.58 Å, +101. With each relaxed and with the full k-points, the best other state of short period lies 65 meV per Fe or Ni atom higher. An order that turns over less often, as with two layers up and two down, or unevenly, as with one spin in four, lies closer to parallel spins, at +38 meV per Fe or Ni atom in the rougher runs, but isn't counted as the best other state. The list leaves out the state without moments, which lies at +312.", "Band gap (RPBE): none, so it is a metal. The density of states at the Fermi level, averaged over about 0.1 eV, is 0.82 per eV per atom. Its spin polarisation is 60%, in favour of the minority spin."]}, "run_times": {"this_calculation": ["RPBE single point, 11 runs: from 1 s (4 atoms, 686 k-points, light settings) to 51 s (16 atoms, 256 k-points, spin-polarised, light settings) on 4 vCPUs, summing to 2.3 min.", "RPBE relaxation, 2 runs (4 atoms, spin-polarised): 14 s (864 k-points, 5 steps) and 30 s (4,394 k-points, 4 steps) on 4 vCPUs (AMD EPYC).", "RPBE relaxation (8 atoms, 968 k-points, spin-polarised, 5 steps): 17 s on 16 vCPUs (AMD EPYC).", "RPBE single point with band energies (4 atoms, 4,394 k-points, bands at 176 k-points, spin-polarised): 17 s on 4 vCPUs (AMD EPYC).", "Together these used 18 vCPU-minutes."]}}